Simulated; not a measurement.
{"step": "CH3NH* → CH2NH* + H*", "face": "CoAl(110)", "about": "Part of a network of reactions for the thermal atomic layer deposition of CoAl on itself. The slab was cut from the crystal at rev-vdW-DF2's lattice (a = 2.839 Å), and is 6.2 Å thick, with its lowest 50% of atoms held and Al and Co outermost. It's the face that NiAl and RhAl have lowest in rev-vdW-DF2, and its surface energy is 5% above that of CoAl's own lowest, (210), at the middle of the film's range of chemical potentials. In rev-vdW-DF2's tests of this slab with Cl, CO and an adatom, a finer k-mesh than the energies' moved an energy of adsorption by up to 0.02 eV (0.8%), a wider cell (where the site was the same) by 0.006 eV (0.3%), and more held layers by 0.04 eV (1.9%), where the percentages are of those energies' mean size. The clean slab has no moment in rev-vdW-DF2, but r²SCAN+rVV10 has a magnetic state that is 41 meV an atom lower, which isn't used.", "method": "Plane-wave PAW DFT in our DFT code. rev-vdW-DF2 made the structures and vibrations, from starts that learned potentials proposed, and r²SCAN+rVV10, optB88-vdW and RPBE are single points on those structures. optB88-vdW is close kin to rev-vdW-DF2, so their agreement shows little, and RPBE has no dispersion, so it binds large fragments too weakly. A star marks what is adsorbed. Each fragment is alone in its cell on a clean face, where a film that grows is crowded and rough. Energies are electronic, with no zero-point energy unless they say so. The slab is Al32Co32, with its lowest 32 atoms held, in a cell of 0.91 nm² by 22.5 Å, with a dipole correction. Its k-mesh is 2×2 shifted for structures and 3×3 shifted for energies, which are extrapolated from a Gaussian smearing of 0.2 eV. Each energy had a search for lower electronic states. rev-vdW-DF2's also tested for a magnet, and the other methods have spin only where it found one. Wavenumbers are with the slab held still, so by the reduced mass the stretch of a bond to one of its atoms is too low, by up to about half where that atom is much the lighter. Reactants and products are each at their lowest found, and apart, from runs that aren't among those timed here. Atoms count as bonded within 1.22 times the sum of their covalent radii plus 0.1 Å, and hollows of different stacking aren't told apart.", "search": "The learned potential PET-MAD began 18 scans and 40 guesses with the bonds half made, and refined the lowest, which it also tried at 24 other places. Another learned potential climbed from 32 copies of the lowest tops. DFT tried 2 of the lowest paths, and a lower one may exist. Moves between sites and conformers are taken to be faster than the step. One calculator jumped between all these structures, which is the likely cause of any warning on its trajectory's energy.", "known_errors": ["Against 15 barriers of small molecules on Ru, Rh, Ir and NiAl, derived from measurements (three are those of functionals that match molecular beams, one of them RPBE), the mean absolute error was 0.41 eV (46% of the mean size) in rev-vdW-DF2, 0.50 (55%) in r²SCAN+rVV10, 0.35 (39%) in optB88-vdW and 0.16 (18%) in RPBE. On average rev-vdW-DF2 put the 7 from the gas 0.56 eV (77%) too low, the 5 splittings on the surface 0.29 eV (31%) too low and the 3 recombinations 0.28 eV (22%) too high. In rev-vdW-DF2, 29 differences between them of over 0.2 eV (0.87 on average) were 58% off, and 86% had the right sign. So rev-vdW-DF2 missed our pass mark (0.2 eV and 25%, with differences under 50% off and 85% right in sign). RPBE met it. Trends between faces are barely tested. No measured case had a halogen, a precursor or a large ligand, or was on Mo or a silicide.", "A random 162 steps were searched again on PET-MAD alone, about three times as hard and from another seed. In rev-vdW-DF2 its top was over 0.1 eV lower (about 14% of a typical barrier) in 24, and that much higher in 11. Only 10 of the lower ones were converged saddles that lead to the products, and those were at most 0.5 eV lower.", "As a test of the program alone, VASP made r²SCAN+rVV10 single points on the same structures for 1099 steps of smaller fragments without spin. Its barriers differed from our DFT code's by a mean 0.004 eV (0.6% of their mean size), and by at most 0.03."], "outcome": "The top is a saddle that was converged on DFT's forces, with a negative curvature along its mode. DFT relaxations from its two sides gave the structures before and after it. Those could stop at 0.05 eV/Å, so either may be a shelf and no true minimum.", "top_above_the_reactants_eV": {"rev-vdW-DF2": 0.45, "r²SCAN+rVV10": 0.4, "optB88-vdW": 0.55, "RPBE": 0.61, "range": "0.21 eV, 42% of their mean size (0.15 eV without RPBE)"}, "reaction_energy_eV": {"rev-vdW-DF2": -0.64, "r²SCAN+rVV10": -0.83, "optB88-vdW": -0.45, "RPBE": -0.4, "range": "0.43 eV, 74% of their mean size (0.38 eV without RPBE)", "signs": "agree"}, "rates": {"about": "By transition-state theory, at kT/h over the highest in free energy of the top and the two sides, with no tunnelling, diffusion or count of equivalent paths. Where two fragments meet, a constant is per site, and is to be multiplied by both coverages. The adsorbate's atoms vibrate harmonically on a rigid slab, with imaginary modes and those under 50 cm⁻¹ raised to that, which understates the entropy of what is loosely bound.", "°C": [200, 300, 400], "forward": {"rev-vdW-DF2_zero_point_change_to_the_top_eV": -0.14, "rev-vdW-DF2_prefactor_over_the_top_at_300_°C_per_s": "2.8e+12", "log10_rate_constant_per_s": {"rev-vdW-DF2": [9.1, 9.7, 10.2], "r²SCAN+rVV10": [9.7, 10.2, 10.6], "optB88-vdW": [8.0, 8.8, 9.4], "RPBE": [7.4, 8.3, 9.0], "range": [2.3, 1.9, 1.6], "range_without_RPBE": [1.7, 1.4, 1.2]}}, "backward": {"rev-vdW-DF2_zero_point_change_to_the_top_eV": 0.05, "rev-vdW-DF2_prefactor_over_the_top_at_300_°C_per_s": "1.4e+13", "log10_rate_constant_per_s": {"rev-vdW-DF2": [1.0, 3.2, 4.7], "r²SCAN+rVV10": [-0.5, 1.9, 3.6], "optB88-vdW": [1.9, 3.9, 5.3], "RPBE": [1.9, 3.9, 5.3], "range": [2.4, 2.0, 1.7], "range_without_RPBE": [2.4, 2.0, 1.7]}}}, "in_rev-vdW-DF2": {"apart": {"CH3NH*": "N to 1 Al and 1 Co", "CH2NH*": "C to 1 Al and 2 Co; H to 1 Co; N to 1 Al and 1 Co", "H*": "H to 2 Co"}, "along_the_path": {"before": {"eV_against_the_top_on_the_structures_mesh": -0.47, "parting_C1–H2_Å": 1.11, "bonded": "N to 1 Al and 1 Co"}, "top": {"eV_against_the_top_on_the_structures_mesh": 0.0, "parting_C1–H2_Å": 1.53, "bonded": "C to 1 Co; H to 1 Co; N to 1 Al and 1 Co"}, "after": {"eV_against_the_top_on_the_structures_mesh": -0.63, "parting_C1–H2_Å": 2.49, "bonded": "C to 1 Co; H to 1 Al and 2 Co; N to 1 Al and 1 Co"}}, "at_the_top": {"bonds_to_the_slab_Å": {"C1–Co(s)": [2.11], "H2–Co(s)": [1.5], "N5–Al(s)": [1.92], "N5–Co(s)": [2.0]}, "own_bonds_Å": {"C1–H3": 1.1, "C1–H4": 1.1, "C1–N5": 1.46, "N5–H6": 1.03}, "bader_charge_e": -0.86, "bader_charges_e": {"C1": 0.17, "H2": -0.11, "H3": 0.01, "H4": 0.01, "N5": -1.31, "H6": 0.35}, "work_function_eV": {"clean": 5.0, "with_it": 4.39}, "d_band_centre_of_the_bonded_atoms_when_clean_eV": -0.72, "largest_move_of_a_slab_atom_Å": 0.17, "wavenumbers_cm-1": "759i 179 216 275 360 447 556 639 815 990 1153 1169 1270 1435 1969 2900 2947 3298", "structure_Å": "C1 0.00 0.00 1.90; H2 -0.15 1.38 1.26; H3 -0.81 0.31 2.59; H4 0.97 0.13 2.41; N5 -0.21 -1.37 1.44; H6 -0.48 -2.01 2.20; Co(s) 0.08 0.74 -0.07; Al(s) 1.07 -1.75 0.06; Co(s) -1.48 -1.51 -0.10"}}, "run_times": ["a search for a fragment's poses with the learned potential PET-MAD (70 atoms): 157 s on 16 vCPUs (AMD EPYC).", "a search for a step's saddles with the learned potential PET-MAD (70 atoms): 1,066 s on 16 vCPUs (AMD EPYC).", "rev-vdW-DF2 search for a saddle and its ends in our DFT code, with the learned potential PET-MAD choosing the steps (70 atoms): 574 s on 16 vCPUs (AMD EPYC).", "rev-vdW-DF2 relaxation of a slab in our DFT code (64 atoms): 17 s on 16 vCPUs (AMD EPYC).", "rev-vdW-DF2 single point on a slab in our DFT code, with a search for lower electronic states, 3 runs (64 to 70 atoms): 11 to 340 s each on 16 vCPUs (AMD EPYC).", "r²SCAN+rVV10 single point on a slab in our DFT code, with a search for lower electronic states, 2 runs (64 to 70 atoms): 62 to 137 s each on 16 vCPUs (AMD EPYC, Intel Xeon).", "optB88-vdW single point on a slab in our DFT code, with a search for lower electronic states, 2 runs (64 to 70 atoms): 23 to 42 s each on 16 vCPUs (AMD EPYC).", "RPBE single point on a slab in our DFT code, with a search for lower electronic states, 2 runs (64 to 70 atoms): 15 to 32 s each on 16 vCPUs (AMD EPYC).", "searches for saddles and their ends with a learned potential, and not DFT (70 atoms): 22 s on one shared H100.", "rev-vdW-DF2 force constants of an adsorbate by finite differences in our DFT code (70 atoms): 374 s on 16 vCPUs (AMD EPYC)."]}